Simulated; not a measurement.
{"formula": "Rb2PaF6", "space_group": "P4_2/mnm", "property": "electric field gradients and quadrupole couplings", "method": {"name": "r²SCAN", "program": "dft", "known_error": "In our tests on 74 crystals, none a known magnet or with a U, 83 quadrupole couplings lay typically 10% from the measured ones, but small ones can be far off, and in four salts with nearly degenerate d orbitals Fe's Mössbauer splittings were mostly 1.6 to 3 times too large."}, "notes": ["The gradients are for atoms at rest. Vzz is the tensor's principal value of largest size. A coupling is the size of eQVzz/h, for the isotope's tabulated quadrupole moment Q (Stone, IAEA, INDC(NDS)-0833, 2021). A site's number counts its element's sites in the structure's order.", "Spin–orbit coupling is left out, which can move the gradients at and beside Pa. In our tests it moved some heavy elements' by next to nothing, and Bi's in Bi₂Se₃ by over half.", "The gradients are those of the magnetic state, whose order, uneven filling of the orbitals or slight distortion can give a site a gradient or an asymmetry that the structure's symmetry forbids. Where it makes a site's atoms differ, the largest is given. An NQR line leaves out the hyperfine field of that order, which would split it.", "The remaining notes are on the crystal's structure and ground state.", "Few compounds of Pa have been made, so a missing competing phase is likelier than usual.", "A partly filled 5f shell has several states in r²SCAN, and a calculation can end in one that is up to 0.1 eV per atom above the lowest, with another gap and another ranking of the magnetic orders.", "r²SCAN puts the filled 5f levels of protactinium too high and the empty ones too low, so the real gap may be much wider than r²SCAN's, as it was by 1.5 to 2 eV in our tests of three dioxides.", "With spin–orbit coupling a gap in r²SCAN is usually too narrow, so it needn't be nearer the real one than the gap without.", "r²SCAN can choose the wrong magnetic order, or give one to a crystal that really has none."], "caution": "Some of these results are doubtful; see the notes after them.", "structure": {"cell": {"a": 5.927, "c": 12.242}, "sites": [["Rb", "4e", 0, 0, 0.336], ["Pa", "2a", 0, 0, 0], ["F", "4f", 0.263, 0.263, 0], ["F", "8j", 0.325, 0.325, 0.3658]], "relaxed_in": "r²SCAN", "starting_structure": "a calculated one from the Open Quantum Materials Database"}, "values": {"sites": {"Rb": {"Vzz_1e21_V_per_m2": 2.78, "asymmetry": 0.65, "Vzz_axis": "at right angles to c", "isotope": "87Rb", "quadrupole_coupling_size_MHz": 8.99, "highest_NQR_line_MHz": 4.8}, "Pa": {"Vzz_1e21_V_per_m2": null}, "F1": {"Vzz_1e21_V_per_m2": 1.59, "asymmetry": 0.23}, "F2": {"Vzz_1e21_V_per_m2": 1.35, "asymmetry": 0.28}}}, "ground_state": {"method": "r²SCAN", "program": "dft", "energy_above_hull_meV_per_atom": 51, "magnetic_order": "ferromagnetic", "kind_of_order_is_decided_in_this_method": false}, "notes_on_the_results": {"notes": ["In 10²¹ V/m², Vzz comes out as +22.9 (asymmetry 0.94) at Pa. That isn't given as a value, since the f shell may be partly filled, and this calculation can't be relied on for which of its orbitals are filled.", "Where the asymmetry is near 1, Vzz's sign and axis say little.", "The remaining notes are on the crystal's structure and ground state.", "The crystal lies 51 meV per atom above another structure of this formula, one built by analogy with a form of Rb₂ThF₆, in space group P-62m.", "The ground state's moments on protactinium are the spins alone, without the orbital moments that spin–orbit coupling brings. The real moments on protactinium, and their order, may be quite different, or they may vanish.", "The magnetic order is undecided, since the lowest states are too close to rank with confidence."]}, "run_times": {"this_property": ["r²SCAN single point with electric field gradients (18 atoms, 128 k-points, spin-polarised): 24 s on 16 vCPUs (Intel Xeon)."]}}